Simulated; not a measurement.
{"property": "capture of carriers at a defect's level", "host": "β-Ga₂O₃", "formula": "Ga2O3", "space_group": "C2/m", "defect": "Fe on a site of Ga next to N on a site of O", "symbol": "Fe_Ga–N_O", "level": "(0/-1)", "lies_on": "site 2 of Ga's 2 kinds (6 O at a mean 2.00 Å in the crystal) and site 2 of O's 3 kinds (4 Ga at a mean 2.01 Å in the crystal)", "method": "Every value is calculated by DFT, and not measured, in our plane-wave PAW DFT code. Each is under its method's name: the screened hybrid HSE06; DD-r²SCAN, which is r²SCAN with a share of 1/ε∞ = 0.265 of unscreened exact exchange; the middle-range hybrid HISS; or plain r²SCAN, whose gap is too narrow. The cell has 170 sites, on r²SCAN's lattice, with one mean-value k-point and smooth cutoffs centred on 510 eV (HSE06 and HISS) and 540 eV (DD-r²SCAN and r²SCAN). Each charge's start came from a search of many sites, shapes and spins in r²SCAN and HSE06, on an earlier build. HSE06 relaxed those starts. To find two states that a downhill path joins, one charge's structure is then given the other charge and relaxed. Each method relaxed both states at those spins, and followed each along the line through the minima, with closed shells kept unpolarised. Lower electronic states were searched for at both minima's structures, and not at the other points. The points take a looser SCF tolerance than the default, which moved a test's energy by under 0.2 meV. Where the carrier leaves its orbital on the defect, the difference of the two curves is extended as a straight line. Levels have Kumagai and Oba's correction (Phys. Rev. B 89, 195205), and count from that method's own band edges. The ions beyond the cell are added, as a second vibration that a point charge displaces, to the relaxation energies, Huang–Rhys factors, light, barriers and cross-sections. Cross-sections follow Alkauskas, Yan and Van de Walle (Phys. Rev. B 90, 075202), on each method's anharmonic curves. All take HSE06's electron–phonon coupling with the bands within 26 meV of the edge, uncorrected for the cell's charge, and a point charge's Sommerfeld factor at HSE06's harmonic mean mass. That analysis is by our own code. There is no spin–orbit coupling, dispersion term, vibrational entropy or narrowing of the gap by vibrations.", "lab_check": {"result": "This kind missed most of the marks that were set before it was compared with measurements. Only its levels passed. The figures are HSE06's, mostly for Si, Ge and GaN, and no gate oxide or silicon nitride was checked.", "levels": "Passed in HSE06 and DD-r²SCAN, and missed in the other two. 55 of 57 were found, and missed by 0.13 eV on average (10% of the gap), and by up to 0.67. DD-r²SCAN's missed by 0.13, HISS's by 0.18 and r²SCAN's by 0.28. Differences within a host missed by 0.14 eV, which is 90% of their mean size, though those over 0.2 eV had the right sign in 93% of pairs. The only three in oxides (Ga₂O₃ and ZnO) were all about 0.4 eV too shallow (34 to 71% of their depth). HSE06's gaps of GaN and AlN are 8% too narrow, and the other hybrids' 5 to 16% too wide. Oxides' gaps may be further off.", "relaxation_energies": "Missed. 20 were too large by 0.17 eV on average (53% of the measured mean), as an offset and not a factor, and the other hybrids' were larger still. In GaN about 0.07 eV of that comes from how the measured ones are defined. Changes within a host were good to 28%, and those over 0.1 eV had the right sign in 96% of pairs. Ten phonon energies were 37% too low, largely as they leave out the ions beyond the cell.", "light": "Missed. All 16 energies were too low, by 0.45 eV on average (17%; DD-r²SCAN's missed by 12% and HISS's by 11%) and by up to 1.3 in ZnO, though changes over 0.2 eV within a host all had the right sign. Ten widths in GaN were within 11% on average, but their order was unreliable.", "cross_sections": "Missed badly. 30 of 44 got a value. The 16 that release under three times their relaxation energy were off by a median factor of 10, and by up to 10⁵. The other 14 were off by a median factor of about 6,000, and by up to 10¹⁰ or more, nearly all too low, as were all 7 at attractive centres.", "barriers": "Missed. The cross-sections' own had a value for only 11, which missed by 0.02 eV on average, or as much as their size. Of the 16 classical barriers on the curves, 8 were under 0.1 eV, and the rest were 0.12 to 2.3 eV. So a high barrier or a small cross-section here doesn't show that the real capture is slow."}, "known_error": "A random sample, of 69 levels of 25 defects, was repeated in HSE06 in a cell about twice as large, at one k-point. In gaps over 2 eV the levels moved by 0.3% of the gap on average, the relaxation energies by 1.5% of their mean and the barriers by 5% of theirs. In narrower gaps those were 1.3%, 7% and 27%, the last mostly in a few cases. Cross-sections typically moved under twofold, but at worst by over 10⁵ (in Ge). By the later, fuller set of those repeats, about one in nine distances between the minima, and one in seven Huang–Rhys factors, moved by 10% or more. Searching 26 crossings in all coordinates changed their barriers by about 20% of their mean, and lowered 5 by over 0.1 eV. In a small cell, VASP's HSE06 repeated 172 sums of the two relaxation energies to 0.3% of their mean in the wider gaps, and to 0.5% in the narrower. In one more it ended in another electronic state, and was 55% higher. A barrier that rests on an extended curve is rough. Searching 61 defects again, with three times the random moves, found a lower state at 7 of their 183 stable charges (4%).", "definitions": "Q is the mass-weighted distance along the straight line from the higher charge's minimum (x = 0) to the lower's (x = 1). A charge's relaxation energy is its energy at the other's structure above its own minimum. Its phonon energy is from the cell's curvature along Q about that minimum, and its Huang–Rhys factor counts the phonons in its relaxation. A barrier on the curves is the least classical energy at which the two states meet, with the carrier at its band's edge. Tunnelling or a crossing off the line can make a real activation energy far lower, and a repulsive centre's field adds to it. Marcus's is (released − λ)²/4λ, for the mean relaxation energy λ, where the two are within twofold. A capture is inverted if it releases more than the final charge's relaxation energy. Light's energies are vertical ones, between the level and that band's edge. They're given where they lie in the gap and both charges keep the carrier on the defect, and don't show that it glows. A width is at half height, for a Gaussian. It takes one vibration along the line for all those in the cell, and so is narrower than they would give wherever soft and stiff ones both take part. A cross-section is for direct capture by many phonons alone, into one final structure, and is the coefficient over √(3kT/m), with the density-of-states mass. It leaves out capture through excited or hydrogen-like states, other vibrations, Auger capture and light, so a real one can be far larger. The carrier is taken to be in its band, though many oxides trap holes by themselves. A host's atom between the sites, with an empty site beside it, has sometimes just swung aside by about 1 Å, with its bonds whole. A small v is a vacancy.", "notes_with_values_in_HSE06_unless_they_name_another_method": ["In this host HSE06 traps a hole with no defect, about 0.24 eV from its band's edge. So a defect binds one only by as much as its level is deeper than that.", "Some of these results are doubtful; see the notes after them."], "band_gap_eV": {"HSE06": 4.21, "DD-r²SCAN": 5.54, "HISS": 5.39, "r²SCAN": 3.02}, "level_above_valence_band_eV": {"HSE06": 2.15, "DD-r²SCAN": 2.82, "HISS": 2.69, "r²SCAN": 1.82}, "distance_between_the_minima_u½Å": {"HSE06": 1.6, "DD-r²SCAN": 2.0, "HISS": 2.03, "r²SCAN": 1.61}, "longest_move_of_an_atom_Å": {"HSE06": 0.08, "DD-r²SCAN": 0.1, "HISS": 0.11, "r²SCAN": 0.13}, "part_of_each_relaxation_energy_from_ions_beyond_the_cell_eV": 0.3, "states": [{"charge": 0, "net_spin_μB": 4, "structure_in_HSE06": "One Fe lies on a 6-fold site of Ga, with 5 O at 1.95 to 2.11 Å and 1 N at 1.98 Å. One N lies on a 4-fold site of O, with 3 Ga at 1.91 to 2.05 Å and 1 Fe at 1.98 Å. Those two atoms are 1.98 Å apart.", "relaxation_energy_eV": {"HSE06": 0.82, "DD-r²SCAN": 0.97, "HISS": 1.0, "r²SCAN": 0.81}, "phonon_energy_meV": {"HSE06": 41, "DD-r²SCAN": 38, "HISS": 38, "r²SCAN": 42}, "Huang_Rhys_factor": {"HSE06": 16.0, "DD-r²SCAN": 21.0, "HISS": 22.0, "r²SCAN": 16.0}}, {"charge": -1, "net_spin_μB": 5, "structure_in_HSE06": "One Fe lies on a 6-fold site of Ga, with 5 O at 1.98 to 2.17 Å and 1 N at 2.00 Å. One N lies on a 4-fold site of O, with 3 Ga at 1.85 to 1.97 Å and 1 Fe at 2.00 Å. Those two atoms are 2.00 Å apart.", "relaxation_energy_eV": {"HSE06": 0.85, "DD-r²SCAN": 1.1, "HISS": 1.14, "r²SCAN": 0.91}, "phonon_energy_meV": {"HSE06": 43, "DD-r²SCAN": 42, "HISS": 43, "r²SCAN": 44}, "Huang_Rhys_factor": {"HSE06": 17.0, "DD-r²SCAN": 23.0, "HISS": 23.0, "r²SCAN": 18.0}}], "electron_capture": {"reaction": "Fe_Ga–N_O(0) + e⁻ → Fe_Ga–N_O(-1)", "centre": "neutral", "energy_released_eV": {"HSE06": 2.06, "DD-r²SCAN": 2.72, "HISS": 2.7, "r²SCAN": 1.2}, "barrier_on_the_curves_eV": {"r²SCAN": 0.02}, "Marcus's_barrier_eV": {"HSE06": 0.45, "DD-r²SCAN": 0.69, "HISS": 0.62, "r²SCAN": 0.03}, "emitted_light_eV": {"HSE06": 1.21, "DD-r²SCAN": 1.62, "HISS": 1.56, "r²SCAN": 0.29}, "its_width_at_0_K_eV": {"HSE06": 0.51, "DD-r²SCAN": 0.56, "HISS": 0.57}, "absorbed_light_that_frees_the_carrier_eV": {"HSE06": 2.87, "DD-r²SCAN": 3.68, "HISS": 3.7, "r²SCAN": 2.0}, "direct_multiphonon_cross_section_at_300_K_cm²": {"HSE06": 1.7e-21, "DD-r²SCAN": 5.3e-23, "HISS": 1.6e-22, "r²SCAN": 5.9e-18}, "its_range_among_the_hybrids_in_decades": 1.5, "in_HSE06": {"coupling_eV_per_u½Å": 0.0017, "coupling_taken_at": "Fe_Ga–N_O(-1)", "Sommerfeld_factor_at_300_K": 1.0, "coefficient_at_300_K_cm³_per_s": 3.8e-14, "cross_section_cm²": {"150 K": 6.1e-22, "450 K": 6e-21}, "its_activation_energy_near_300_K_eV": 0.07}}, "hole_capture": {"reaction": "Fe_Ga–N_O(-1) + h⁺ → Fe_Ga–N_O(0)", "centre": "attractive", "energy_released_eV": {"HSE06": 2.15, "DD-r²SCAN": 2.82, "HISS": 2.69, "r²SCAN": 1.82}, "barrier_rests_on_an_extended_curve_in": "r²SCAN", "Marcus's_barrier_eV": {"HSE06": 0.52, "DD-r²SCAN": 0.78, "HISS": 0.62, "r²SCAN": 0.27}, "emitted_light_eV": {"HSE06": 1.33, "DD-r²SCAN": 1.86, "HISS": 1.69, "r²SCAN": 1.02}, "its_width_at_0_K_eV": {"HSE06": 0.49, "DD-r²SCAN": 0.5, "HISS": 0.51, "r²SCAN": 0.48}, "absorbed_light_that_frees_the_carrier_eV": {"HSE06": 3.0, "DD-r²SCAN": 3.92, "HISS": 3.83, "r²SCAN": 2.73}, "doubts_on_the_cross_section": "An attractive centre often captures much faster through its hydrogen-like states.", "direct_multiphonon_cross_section_at_300_K_cm²": {"HSE06": 8.8e-19, "DD-r²SCAN": 7.2e-23, "HISS": 2.4e-21, "r²SCAN": 4.5e-17}, "its_range_among_the_hybrids_in_decades": 4.1, "in_HSE06": {"coupling_eV_per_u½Å": 0.014, "coupling_taken_at": "Fe_Ga–N_O(0)", "Sommerfeld_factor_at_300_K": 28.0, "coefficient_at_300_K_cm³_per_s": 5.3e-12, "cross_section_cm²": {"150 K": 4.4e-19, "450 K": 3e-18}, "its_activation_energy_near_300_K_eV": 0.06}}, "agreement_between_methods": {"the_level_lies": {"in the gap's upper half": "HSE06, DD-r²SCAN and r²SCAN", "in the gap's lower half": "HISS"}, "the_lower_barrier_on_the_curves_is": {"the electron's": "HSE06, DD-r²SCAN, HISS and r²SCAN"}, "the_electron's_capture_is": {"inverted": "HSE06, DD-r²SCAN, HISS and r²SCAN"}, "the_hole's_capture_is": {"inverted": "HSE06, DD-r²SCAN, HISS and r²SCAN"}, "range_of_λ_among_the_hybrids_as_percent_of_its_mean": 24}, "atoms_in_HSE06": {"orbital_that_takes_the_carrier": "By Löwdin's projections at x = 0.5 and one k-point, which can make like atoms differ, it has 54% on N1 (mostly p) and 14% on Fe1 (mostly d), and 1% on the half of the atoms that is furthest from the defect.", "bonds_and_near_distances_that_change_most_Å_from_0_to_-1": ["O3–Fe1 1.953 → 2.040", "Ga3–N1 2.054 → 1.972", "Ga2–N1 2.010 → 1.933", "O5–Fe1 2.106 → 2.175", "Ga1–N1 1.913 → 1.849", "O4–Ga2 2.095 → 2.152"], "columns": "atom | place at x = 0, in Å from the defect's middle | move to x = 1, in Å | moments at x = 0 and 1, in μB | Bader charges likewise", "nearest_atoms": ["Fe1 | 0.07 -0.73 -0.67 | 0.00 0.02 -0.01 | 3.89 4.21 | 1.95 1.92", "N1 | -0.07 0.73 0.67 | 0.01 0.03 0.01 | -0.36 0.14 | -1.32 -1.64", "Ga1 | -1.45 0.71 1.99 | 0.05 0.03 -0.03 | -0.01 0.02 | 1.92 1.89", "O1 | 0.44 0.73 -1.90 | 0.04 0.03 -0.03 | 0.12 0.13 | -1.29 -1.33", "O2 | -1.85 -0.76 -1.01 | -0.03 -0.03 -0.05 | 0.09 0.10 | -1.30 -1.33", "O3 | 0.39 -2.26 -1.84 | 0.03 -0.07 -0.03 | 0.10 0.09 | -1.30 -1.34", "Ga2 | 1.81 0.72 1.40 | -0.08 0.02 0.02 | 0.00 0.01 | 2.01 1.99", "O4 | 1.99 -0.82 -0.02 | 0.03 -0.04 0.01 | 0.07 0.09 | -1.32 -1.35", "Ga3 | 0.07 2.25 -0.70 | 0.00 -0.04 0.05 | 0.00 0.02 | 2.02 1.99", "O5 | -0.09 -2.30 0.73 | 0.00 -0.07 0.00 | 0.05 0.07 | -1.33 -1.35"]}, "curves_in_HSE06": {"columns": "x | Q in u½Å | the cell's energy in eV above its own minimum, of Fe_Ga–N_O(0) | of Fe_Ga–N_O(-1). Brackets mark a point that the curve leaves out, as one charge's electrons are changing their state there or before it, and a dash one that wasn't obtained.", "points": ["-2.22 | -3.56 | 2.602 | (5.297)", "-1.63 | -2.62 | 1.401 | 3.730", "-1.07 | -1.72 | 0.601 | 2.327", "-0.52 | -0.83 | 0.141 | 1.261", "0.00 | 0.00 | 0.000 | 0.551", "0.25 | 0.40 | 0.033 | 0.311", "0.50 | 0.80 | 0.130 | 0.139", "0.75 | 1.20 | 0.292 | 0.035", "1.00 | 1.60 | 0.519 | 0.000", "1.50 | 2.41 | 1.166 | 0.142", "2.03 | 3.25 | 2.115 | 0.604", "2.56 | 4.11 | (3.277) | 1.405", "3.12 | 4.99 | – | 2.606"]}, "host_crystal": {"primitive_cell_Å": ["0.0000 3.0398 0.0000", "-1.3888 0.0000 5.6410", "6.1283 -1.5199 0.0022"], "supercell_matrix": [[-2, -2, -1], [-4, 1, 0], [1, -1, -2]], "nearest_image_Å": 12.6, "means_over_directions_in_r²SCAN": {"optical_permittivity": 3.78, "static_permittivity": 11.0, "mean_longitudinal_optical_phonon_meV": 80}, "masses_of_one_band_and_valley_in_HSE06": {"electron": {"density_of_states": 0.27, "harmonic_mean": 0.27}, "hole": {"density_of_states": 3.7, "harmonic_mean": 3.6}}}, "notes_on_the_results": {"notes_with_values_in_HSE06_unless_they_name_another_method": ["This Fe_Ga–N_O(0) lies 0.34 eV above the lowest that was found at that charge, which lies on site 2 of Ga's 2 kinds (6 O at a mean 2.00 Å in the crystal) and site 3 of O's 3 kinds (3 Ga at a mean 1.87 Å in the crystal). The level between the two charges' lowest states, which needs a change of site, is at 2.49 eV from the valence band's edge.", "Fe_Ga–N_O(0) has opposed moments, and may be a broken-symmetry stand-in for its true spin state.", "In the search for starts this pair at 0 and -1 lay above its separated parts at every Fermi level, so there it isn't bound, and would last only while they can't move."]}, "run_times": ["HSE06 relaxation and search for lower electronic states in our DFT code, 4 runs (170 atoms): 34 to 54 s each on one H100.", "HSE06 in our DFT code: both charges' relaxations, the points of both curves, and the searches for lower electronic states (170 atoms): 339 s on one H100.", "HSE06 relaxation of the perfect supercell, and band edges in the primitive cell, in our DFT code (170 atoms): 19 s on one H200.", "HSE06 electron–phonon couplings with the band edges in our DFT code (170 atoms): 225 s on one H100.", "DD-r²SCAN in our DFT code: both charges' relaxations, the points of both curves, and the searches for lower electronic states (170 atoms): 401 s on one H100.", "DD-r²SCAN relaxation of the perfect supercell, and band edges in the primitive cell, in our DFT code (170 atoms): 17 s on one H200.", "HISS in our DFT code: both charges' relaxations, the points of both curves, and the searches for lower electronic states (170 atoms): 423 s on one H100.", "HISS relaxation of the perfect supercell, and band edges in the primitive cell, in our DFT code (170 atoms): 51 s on one H200.", "r²SCAN in our DFT code: both charges' relaxations, the points of both curves, and the searches for lower electronic states (170 atoms): 1,985 s on 32 vCPUs (AMD EPYC 9755).", "r²SCAN relaxation of the perfect supercell, and band edges in the primitive cell, in our DFT code (170 atoms): 20 s on 32 vCPUs (AMD EPYC)."]}